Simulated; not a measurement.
{"fragment": "cyclo[C(CH)CCCHCH]", "formula": "C6H3", "face": "D0₂₃-ZrAl₃(110)", "about": "Part of a network of reactions for the thermal atomic layer deposition of ZrAl3 on itself. The slab was cut from the crystal at rev-vdW-DF2's lattice (a = 4.007, c = 17.296 Å), and is 8.6 Å thick, with its lowest 57% of atoms held and Al outermost. In rev-vdW-DF2 it had the lowest surface energy of 26 endings of 5 low-index faces that aren't polar, each in its smallest cell, at chemical potentials midway between those of the film's equilibria with its two neighbouring solids. In rev-vdW-DF2's tests of this slab with Cl, CO and an adatom, a finer k-mesh than the energies' moved an energy of adsorption by up to 0.03 eV (1.9%), a wider cell (where the site was the same) by 0.01 eV (0.7%), and more held layers by 0.05 eV (3.6%), where the percentages are of those energies' mean size. The film is taken to be this form of the crystal, though it may grow in another, or be amorphous.", "method": "Plane-wave PAW DFT. rev-vdW-DF2 made the structures and vibrations, from starts that learned potentials proposed, and r²SCAN+rVV10, optB88-vdW and RPBE are single points on those structures. optB88-vdW is close kin to rev-vdW-DF2, so their agreement shows little, and RPBE has no dispersion, so it binds large fragments too weakly. A star marks what is adsorbed. Each fragment is alone in its cell on a clean face, where a film that grows is crowded and rough. Energies are electronic, with no zero-point energy unless they say so. The slab is Al66Zr18, with its lowest 48 atoms held, in a cell of 1.47 nm² by 25 Å, with a dipole correction. Its k-mesh is 2×2 shifted for structures and 3×3 shifted for energies, which are extrapolated from a Gaussian smearing of 0.2 eV. Each energy had a search for lower electronic states. rev-vdW-DF2's also tested for a magnet, and the other methods have spin only where it found one. Free molecules and solids were relaxed in rev-vdW-DF2 too, in cells and meshes of their own, and each method has one cutoff for them and the slab. Atoms count as bonded within 1.22 times the sum of their covalent radii plus 0.1 Å, and hollows of different stacking aren't told apart. Wavenumbers are with the slab held still, so by the reduced mass the stretch of a bond to one of its atoms is too low, by up to about half where that atom is much the lighter.", "search": "The learned potential PET-MAD relaxed 112 starts, which were made by docking it at random sites. It then tried 96 changes to the lowest. Another learned potential relaxed 144 more starts. DFT relaxed 5 of the proposed structures.", "known_errors": ["Against 9 binding energies of H, O and small molecules on Ru, Rh and Ir, derived from measurements, the mean absolute error was 0.33 eV (29% of the mean size) in rev-vdW-DF2, 0.49 (43%) in r²SCAN+rVV10, 0.33 (29%) in optB88-vdW and 0.29 (25%) in RPBE. In rev-vdW-DF2, all of them were too strong. RPBE's error is mostly that of NH₃ and two alkanes, which it binds too weakly or not at all. In rev-vdW-DF2, 7 differences between them of over 0.2 eV (0.61 on average) were 25% off, and 100% had the right sign. So rev-vdW-DF2 missed our pass mark (0.2 eV and 25%, with differences under 50% off and 85% right in sign). Trends between faces are barely tested. No measured case had a halogen, a precursor or a large ligand, or was on Mo or a compound.", "A random 75 early fragments were searched again, about three times as hard and from another seed. In rev-vdW-DF2 that found a state over 0.1 eV lower (3% of a mean formation energy) in 6 of them, by at most 0.8 eV. The larger ones among them had had about 50 to 65 starts on PET-MAD, where later ones have 112."], "first_starts_that_became_something_else_on_PET-MAD": {"cyclo[C(CH)CCCCH]* + H*": 1, "CHCHC(CH)CC*": 1}, "formation_energy_eV": {"reaction": "6 CH4(g) → cyclo[C(CH)CCCHCH]* + 10.5 H2(g)", "rev-vdW-DF2": 7.01, "r²SCAN+rVV10": 8.03, "optB88-vdW": 6.95, "RPBE": 8.79, "range": "1.84 eV, 24% of their mean size (1.08 eV without RPBE)", "signs": "agree"}, "in_rev-vdW-DF2": {"bonded": "C to 2 Al; C to 1 Al; C to 3 Al and 1 Zr; C to 2 Al and 1 Zr", "bonds_to_the_slab_Å": {"C1–Al(s)": [2.03, 2.04], "C3–Al(s)": [2.31], "C4–Al(s)": [2.14, 2.35, 2.53], "C4–Zr(s)": [2.3], "C5–Al(s)": [2.0, 2.18], "C5–Zr(s)": [2.52]}, "own_bonds_Å": {"C1–H2": 1.1, "C1–C3": 1.45, "C3–C4": 1.47, "C4–C5": 1.53, "C5–C6": 1.45, "C6–H7": 1.09, "C3–C8": 1.44, "C6–C8": 1.38, "C8–H9": 1.09}, "bader_charge_e": -3.6, "bader_charges_e": {"C1": -1.17, "H2": 0.03, "C3": -0.13, "C4": -1.12, "C5": -1.2, "C6": -0.03, "H7": 0.03, "C8": -0.04, "H9": 0.04}, "work_function_eV": {"clean": 4.21, "with_it": 3.98}, "d_band_centre_of_the_bonded_atoms_when_clean_eV": 1.24, "largest_move_of_a_slab_atom_Å": 0.45, "wavenumbers_cm-1": "113 163 241 256 323 358 401 541 582 648 664 741 773 801 872 882 962 1053 1063 1103 1225 1253 1370 1436 2988 3084 3112", "poses_and_their_eV_above_it_on_the_structures_mesh": [["C to 2 Al; C to 1 Al; C to 3 Al and 1 Zr; C to 2 Al and 1 Zr", 0.0], ["C to 2 Al and 1 Zr (×2); C to 1 Zr; C to 2 Al", 0.09], ["C to 2 Al; C to 1 Al; C to 2 Al and 1 Zr; C to 1 Al and 1 Zr", 0.46], ["C to 2 Al (×2); C to 2 Al and 1 Zr", 0.56]], "structure_Å": "C1 0.00 0.00 1.39; H2 0.45 -0.31 2.35; C3 -1.43 0.19 1.45; C4 -2.25 0.40 0.25; C5 -3.71 0.28 0.67; C6 -3.64 0.00 2.09; H7 -4.51 -0.14 2.73; C8 -2.33 -0.06 2.54; H9 -2.02 -0.27 3.56; Al(s) -0.57 -1.50 0.13; Al(s) 1.30 0.87 0.09; Zr(s) -3.07 -0.86 -1.49; Al(s) -1.20 1.38 -1.34; Al(s) -3.79 2.14 -0.07; Al(s) -5.60 -0.25 -0.29"}, "run_times": ["a search for a fragment's poses with the learned potential PET-MAD (93 atoms): 1,293 s on 16 vCPUs (Intel Xeon).", "relaxations with a learned potential, and not DFT (93 atoms): 31 s on one shared H100.", "rev-vdW-DF2 relaxation of a slab, 6 runs (84 to 93 atoms): 34 to 217 s each on 16 vCPUs (AMD EPYC, Intel Xeon).", "rev-vdW-DF2 single point on a slab, with a search for lower electronic states, 4 runs (84 to 93 atoms): 63 to 488 s each on 16 vCPUs (AMD EPYC, Intel Xeon).", "r²SCAN+rVV10 single point on a slab, with a search for lower electronic states, 2 runs (84 to 93 atoms): 99 to 221 s each on 16 vCPUs (AMD EPYC, Intel Xeon).", "optB88-vdW single point on a slab, with a search for lower electronic states, 2 runs (84 to 93 atoms): 56 to 91 s each on 16 vCPUs (AMD EPYC, Intel Xeon).", "RPBE single point on a slab, with a search for lower electronic states, 2 runs (84 to 93 atoms): 31 to 63 s each on 16 vCPUs (AMD EPYC, Intel Xeon).", "rev-vdW-DF2 force constants of an adsorbate by finite differences in the DFT code, 2 runs (93 atoms): 269 to 389 s each on 16 vCPUs (AMD EPYC)."]}